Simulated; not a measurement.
{"formula": "NiAl", "space_group": "Pm-3m", "property": "the elastic constants, and the bulk, shear and Young's moduli", "method": {"name": "small strains, starting from the crystal as relaxed in RPBE", "program": "our DFT code", "run_in": "RPBE", "as_run": ["Our DFT code strained the relaxed crystal, in RPBE."], "in_general": "The cell is strained slightly along each independent direction, its atoms are relaxed, and the elastic constants are read from the stresses, in the ground state's own method and magnetic order. The moduli are Hill's means for a dense polycrystal at 0 K. They say how a perfect crystal gives at first, and nothing of when it yields or breaks. Our DFT code, VASP or ABINIT gives the forces and stresses, and our own scripts fit the constants to them. Outside our DFT code they also relax the atoms, and they correct VASP's stress for its cutoff."}, "notes": ["Our DFT code strained the relaxed crystal, in RPBE."], "caution": "Some of these results are doubtful; see the notes after them.", "structure": {"cell": {"a": 2.916}, "sites": [["Ni", "1a", 0, 0, 0], ["Al", "1b", 0.5, 0.5, 0.5]], "relaxed_in": "RPBE", "starting_structure": "a measured one from the Crystallography Open Database"}, "values": {"bulk_modulus_in_GPa": 151, "shear_modulus_in_GPa": 69, "Young's_modulus_in_GPa": 180}, "notes_on_the_results": {"notes": ["Elastic constants in GPa (atoms relaxed under strains of about 2%): C₁₁ = 195, C₁₂ = 128, C₄₄ = 112.", "A polycrystal, by Hill's mean: bulk modulus 151 GPa, shear modulus 69.0 GPa, Young's modulus 180 GPa, Poisson's ratio 0.30. The crystal is so anisotropic that the mean is only a rough guide, since Reuss's and Voigt's bounds put the shear modulus between 57.7 and 80.3 GPa."]}, "run_times": {"this_calculation": ["Our DFT code, RPBE relaxation in a fixed cell for the elastic constants, 2 runs (2 atoms, 28×28×28 k-mesh, 1 step): 4 to 5 s each on 16 vCPUs (AMD EPYC)."]}}